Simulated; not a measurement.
{"formula": "B", "space_group": "R-3m", "property": "relaxed structure and formation energy", "method": {"name": "r²SCAN", "program": "dft", "known_error": "On elements in our tests, it missed measured volumes by 1.5% on average."}, "notes": ["A learned potential took the relaxation's first steps, and DFT finished it. No distortion of lower symmetry was looked for, except any that an order of spins or orbitals brings, so the crystal may be unstable against one.", "The hull is built from a list of measured and predicted phases of these elements, in the same method. Most of those were relaxed by a learned potential and then loosely by DFT, which in a few left the potential's cell as it was.", "A label such as B1 counts that element's sites, in the structure's order.", "The relaxed crystal is itself among the listed phases, one from the Materials Project.", "The gap in r²SCAN is typically 20 to 30% too narrow, by our tests."], "values": {"formation_energy_eV_per_atom": 0.0, "energy_above_hull_meV_per_atom": 0, "cohesive_energy_eV_per_atom": 6.19, "band_gap_eV": 1.61, "gap_is_direct": false, "least_direct_gap_eV": 2.04, "density_g_per_cm3": 2.48, "volume_Å3_per_atom": 7.22, "magnetic_order": "none", "dimensions_of_bonding": 3, "is_polar": false, "nearest_neighbours_Å": {"B–B": 1.67}, "neighbours": {"B1": "6 B at 1.67 to 1.80 Å", "B2": "7 B (5 at 1.77 to 1.80 and 2 at 2.01 Å)"}}, "measured": ["Measured at an unlisted temperature: a = 4.918 Å and c = 12.581 Å (Will and Kiefer, Zeitschrift für anorganische und allgemeine Chemie 627, 2100, 2001; COD 9017847). The relaxed volume is 1.3% smaller. In the measured cell, the relaxed fractional coordinates put every atom within 0.01 Å of its measured place.", "The measured bulk modulus is 224 GPa, by x-ray diffraction under pressure, on a single crystal (quoted by Chuvashova et al., Scientific Reports, 2017).", "The measured hardness is 42 GPa, a Vickers hardness (quoted by Zhou et al., arXiv:0912.4942, 2009).", "The measured mean linear thermal expansion is 6.1 × 10⁻⁶/K, from 298 to 1,280 K, by x-ray diffraction, on a powder (Cherednichenko and Solozhenko, arXiv:1907.03144, 2019).", "The measured linear thermal expansion is 5.4 × 10⁻⁶/K, along c, from 298 to 1,280 K, by x-ray diffraction, on a powder (Cherednichenko and Solozhenko, arXiv:1907.03144, 2019). Expansion usually quickens as a crystal warms, so a value that takes in higher temperatures tends to lie above the one at 300 K.", "The measured linear thermal expansion is 6.4 × 10⁻⁶/K, in the basal plane, from 298 to 1,280 K, by x-ray diffraction, on a powder (Cherednichenko and Solozhenko, arXiv:1907.03144, 2019). Expansion usually quickens as a crystal warms, so a value that takes in higher temperatures tends to lie above the one at 300 K.", "The measured highest Raman-active phonon that isn't an LO mode is 1185 cm⁻¹, at room temperature, by Raman spectroscopy, on a single crystal (Parakhonskiy, thesis, 2012).", "Measured on B (phase not stated): band gap 1.6 eV (298 K, indirect).", "Measured on B (β-rhombohedral, R-3m): band gap 1.5 eV (approximate).", "Measured on B (phase not stated): band gap 1.55 eV (298 K).", "Measured on B (phase not stated): cohesive energy 590 kJ/mol (enthalpy of atomization).", "Measured on B (phase not stated): cohesive energy 6.03 eV per atom (sublimation energy).", "Measured on B (rhombohedral, R-3m): cohesive energy 5.77 eV per atom.", "Measured on B (β-rhombohedral, R-3m): density 2340 kg/m³.", "Measured on B (β-rhombohedral, R-3m): density 2340 kg/m³, or 2.34 g/cm³.", "Measured on B (β-rhombohedral, R-3m): density 2.34 g/cm³ (grown with N2, under 0.2 wt% N).", "Measured on B (amorphous): formation enthalpy 0.9 kcal/mol, or 0.039 eV/atom (298 K).", "Measured on B (amorphous): formation enthalpy 0.9 kcal/mol (298 K).", "Measured on B (amorphous): formation enthalpy 3.8 kJ/mol, or 0.0394 eV/atom (298.15 K, relative to crystalline boron).", "Measured on B (amorphous): smallest direct gap 1.38 eV (film, from spectral dependence of imaginary permittivity, optical constants).", "Measured: volume 7.32 Å³/atom (diffraction)."], "structure": {"cell": {"a": 4.899, "c": 12.514}, "sites": [["B", "18h", 0.1185, 0.8815, 0.3914], ["B", "18h", 0.1371, 0.8629, 0.1424]], "relaxed_in": "r²SCAN", "before_relaxation": {"source": "a measured one from the Crystallography Open Database", "space_group": "R-3m", "cell": {"a": 4.918, "c": 12.581}, "sites": [["B", "18h", 0.1189, 0.8811, 0.3913], ["B", "18h", 0.1365, 0.8635, 0.1423]]}}, "notes_on_the_results": {"notes": ["The formation energy is relative to α-rhombohedral B.", "Learned potentials relaxed some other structures of this formula and put them higher, and DFT didn't calculate them, so one may still be lower. Of those with another symmetry than this one, the nearest are in space groups Pnnm and P4_2/nnm, and are estimated to lie about 40 and 90 meV per atom higher.", "No moments survive from a start with parallel spins.", "The band gap is indirect, from the zone-boundary point k = (0, 0, 1.5) to a point near k = (0, 0.59, 0.41). The least direct gap lies at a point near k = (0, 0, 0.33). Here k is in the reciprocal axes of the conventional cell."]}, "run_times": {"relaxation_and_ground_state": ["r²SCAN single point, 2 runs (12 atoms): 2 s (432 k-points) and 8 s (5×5×5 k-mesh, spin-polarised) on 4 vCPUs (Intel Xeon).", "r²SCAN relaxation (12 atoms, 5×5×5 k-mesh, 7 steps): 11 s on 4 vCPUs (Intel Xeon).", "r²SCAN single point with band energies, 3 runs (12 atoms, 5×5×5 k-mesh): from 2 s (bands at 48 k-points) to 5 s (bands at 103 k-points) on 4 vCPUs, summing to 9 s.", "Together these used 2.0 vCPU-minutes."]}}